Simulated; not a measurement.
{"formula": "SrCuScTe2Se", "space_group": "Cmcm", "property": "large polarons", "method": {"name": "r²SCAN+rVV10, by Fröhlich's model and Feynman's solution of it, from the band masses, the Born charges and the vibrations at Γ, with the response to a field in r²SCAN", "program": "dft", "known_error": "In our tests on six simple semiconductors and halides, the electrons' coupling lay within 20% of the value that follows from measurements in five (listed by Devreese, arXiv:cond-mat/0004497) and was half of it in CuCl (whose measured phonon we took from memory), and holes, edges of d or f bands and compounds of Pb, Bi or Po weren't tested."}, "notes": ["Spin–orbit coupling is left out. Where an edge is made of the levels of Te or Se, other than s levels, it can change that carrier's mass severalfold, and the other values change with the mass.", "Masses are in electron masses, at the polar phonons' energy from each band edge, and α is the Fröhlich coupling. The model leaves out short-range forces, which can trap a carrier whatever its α.", "Here k is in the reciprocal vectors of the cell that is given.", "The remaining notes are on the crystal's structure and ground state.", "r²SCAN+rVV10 puts Cu's and Ag's filled d levels too high, so such a compound's gap is typically 0.6 to 1.1 eV too narrow, and can close.", "With spin–orbit coupling a gap in r²SCAN+rVV10 is usually too narrow, so it needn't be nearer the real one than the gap without."], "caution": "Some of these results are doubtful; see the notes after them.", "structure": {"cell": {"a": 4.16, "b": 14.126, "c": 10.426}, "sites": [["Sr", "4c", 0, 0.2655, 0.25], ["Cu", "4c", 0, 0.5246, 0.25], ["Sc", "4a", 0, 0, 0], ["Te", "8f", 0, 0.3602, 0.5564], ["Se", "4c", 0, 0.9318, 0.25]], "relaxed_in": "r²SCAN+rVV10", "starting_structure": "a calculated one from the Open Quantum Materials Database"}, "values": {"electron_frohlich_coupling": 0.963, "electron_polaron_binding_meV": 24, "electron_polaron_mass_m_e": 0.64, "hole_frohlich_coupling": 0.841, "hole_polaron_binding_meV": 21, "hole_polaron_mass_m_e": 0.41, "mean_longitudinal_polar_phonon_meV": 25}, "ground_state": {"method": "r²SCAN+rVV10", "program": "dft", "energy_above_hull_meV_per_atom": 16, "magnetic_order": "none"}, "notes_on_the_results": {"notes": ["ε∞ is 9.46 and ε₀ is 19.4, and 1/ε∞ − 1/ε₀, as a mean over directions, is 0.0540. The longitudinal polar modes that screen most lie between 15 and 31 meV.", "Electrons, at the zone-boundary point k = (0, 1, 0): the conductivity mass is 0.53, and α uses ⟨√m⟩² = 0.56. Summed over the polar modes, α is 0.96, and with a mean phonon of 25 meV the length √(ħ/2mω) is 16.5 Å. The polaron is bound by 24.2 meV, and its mass is 0.64.", "Holes, at Γ: the conductivity mass is 0.34, and α uses ⟨√m⟩² = 0.42. Summed over the polar modes, α is 0.84, and with a mean phonon of 25 meV the length √(ħ/2mω) is 19.1 Å. The polaron is bound by 21.0 meV, and its mass is 0.41. With the band's anisotropy, the coupling is taken to add to the polaron's mass as α = 1.04 would in a round band. By direction and band, the masses run from about 0.16 to 1.1 or more, so one mass stands for them only roughly.", "With so narrow a calculated gap, ε∞ and a light band's mass can be far off, and the polarons' values with them."]}, "run_times": {"this_property": ["r²SCAN+rVV10 finite-difference Γ-point phonons with their ground state (12 atoms, 96 k-points): 3.0 min on 16 vCPUs (Intel Xeon).", "r²SCAN DFPT permittivity and Born charges with their ground state (12 atoms, 96 k-points, 324-point k-mesh for the density and further k-points of its own for the field's response): 4.2 min on 16 vCPUs (AMD EPYC).", "r²SCAN+rVV10 single point with band energies, 2 runs (12 atoms, 96 k-points, bands at 56 k-points): 7 to 27 s each on 16 vCPUs.", "Together these used 2.1 vCPU-hours."]}}